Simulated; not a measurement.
{"formula": "CsBCl4", "space_group": "P4_2/nmc", "property": "refractive index and optical absorption", "method": {"name": "r²SCAN+rVV10 by independent particles, moved to HSE06's gap, without excitons, local fields, phonons or spin–orbit coupling", "program": "dft", "known_error": "In our tests on 54 crystals with direct gaps over 1.2 eV, it missed the refractive index measured below the gap by 3% on average, while Abbe numbers were about a quarter too high, and absorption near the edge was often only half the measured."}, "notes": ["The onsets rest on HSE06's gap, which is too narrow in such halides, and leave out excitons, which lower a real edge and so take back part of that error. In our tests on five, that gap lay from 1.5 eV under the measured edge of absorption to 0.3 above it.", "The remaining notes are on the crystal's structure and ground state.", "The gap of a halide in r²SCAN+rVV10 is typically 25 to 35% too narrow, by our tests."], "caution": "The crystal's structure or ground state is in some doubt; see the notes after the results.", "structure": {"origin_choice": 2, "cell": {"a": 6.398, "c": 8.59}, "sites": [["Cs", "2a", 0.75, 0.25, 0.75], ["B", "2b", 0.75, 0.25, 0.25], ["Cl", "8g", 0.25, 0.5118, 0.6262]], "relaxed_in": "r²SCAN+rVV10", "starting_structure": "a calculated one, made by putting other elements into a structure from the Materials Project or the Crystallography Open Database and relaxing it with the learned potential PET-OMat"}, "values": {"refractive_index_at_long_wavelengths": 1.62, "electronic_permittivity": 2.63, "refractive_index_at_589_nm": 1.64, "birefringence_at_long_wavelengths": 0.001, "birefringence_at_589_nm": 0.001, "abbe_number": 58, "onset_of_direct_absorption_at_1_per_μm_eV": 7.45, "onset_above_band_gap_eV": 0.69, "onset_of_direct_absorption_at_10_per_μm_eV": 8.12, "direct_absorption_at_589_nm_per_μm": 0, "efficiency_of_an_ideal_solar_cell_0.5_μm_thick_by_direct_absorption_percent": 0.0}, "ground_state": {"method": "r²SCAN+rVV10", "program": "dft", "energy_above_hull_meV_per_atom": 7, "magnetic_order": "none"}, "notes_on_the_results": {"notes": ["Every transition is moved up by 1.07 eV, which makes the least direct gap 6.76 eV, as in HSE06. That is also its band gap.", "The transition across r²SCAN+rVV10's least direct gap, at Γ, is forbidden or nearly so: its Kane energy 2|p|²/m is under 0.01 eV. The first transition at that point whose mean Kane energy is 1 eV or more lies 1.31 eV higher.", "Direct absorption that is under 1 per μm, but can still matter in a thick piece, begins at the least direct gap of 6.76 eV.", "Some polarisation reaches 1 per μm at 7.42 eV, and at 7.63 eV all of them do, a spread of 0.21 eV. By axis, it is first reached at 7.42 eV across c and 7.63 eV along c.", "Up to 14 eV, the mean ε₂, smoothed by 0.1 eV, has peaks of 5.7 at 11.0 eV, 3.7 at 11.9 eV and 4.2 at 12.9 eV.", "The remaining notes are on the crystal's structure and ground state.", "The crystal lies 7 meV per atom above another structure of this formula, one built by analogy with a form of NaBH₄, in space group Pnma."]}, "run_times": {"this_property": ["HSE06 single point with band energies (12 atoms, 3×3×3 k-mesh, bands at 5 k-points): 16 s on 16 vCPUs (Intel Xeon).", "r²SCAN+rVV10 single point with independent-particle optics (12 atoms, 54 k-points, 108 bands, k·p interpolation between the k-points): 38 s on 4 vCPUs (Intel Xeon).", "r²SCAN+rVV10 single point with independent-particle optics (12 atoms, 54 k-points, 1 k-point for the optics, 39 empty bands): 22 s on 4 vCPUs (Intel Xeon).", "Together these used 8.3 vCPU-minutes."]}}